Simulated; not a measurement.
{"formula": "CaIn3Sn2", "space_group": "Cmmm", "property": "electric field gradients and quadrupole couplings", "method": {"name": "r²SCAN", "program": "dft", "known_error": "In our tests on 74 crystals, 83 quadrupole couplings of various elements lay typically 10% from the measured ones, and within 25% four times in five, though small ones can be far off."}, "notes": ["The gradients are for atoms at rest. Vzz is the tensor's principal value of largest size. A coupling is the size of eQVzz/h, for the isotope's tabulated quadrupole moment Q (Stone, IAEA, INDC(NDS)-0833, 2021). A site's number counts its element's sites in the structure's order.", "Spin–orbit coupling is left out, which can move the gradients at and beside In and Sn. In our tests it moved some heavy elements' by next to nothing, and Bi's in Bi₂Se₃ by over half.", "The remaining notes are on the crystal's structure and ground state.", "r²SCAN puts grey tin, the reference for Sn, about 0.1 eV per atom too far below white tin, the metal (against the real difference in Mehl et al., arXiv:2010.07168). So a metal's formation energy can be about 0.1 eV too high for each Sn atom, as our fit to measured intermetallics also finds, with a wide scatter. That changes its energy above the hull only where elemental Sn is a competing phase."], "caution": "Some of these results are doubtful; see the notes after them.", "structure": {"cell": {"a": 5.007, "b": 14.274, "c": 4.481}, "sites": [["Ca", "2a", 0, 0, 0], ["In", "2c", 0.5, 0, 0.5], ["In", "4j", 0, 0.173, 0.5], ["Sn", "4i", 0, 0.3355, 0]], "relaxed_in": "r²SCAN", "starting_structure": "a calculated one from the Alexandria database"}, "values": {"sites": {"Ca": {"Vzz_1e21_V_per_m2": 0.18, "asymmetry": 0.09, "isotope": "43Ca", "quadrupole_coupling_size_MHz": 0.173, "highest_NQR_line_MHz": 0.037}, "In1": {"Vzz_1e21_V_per_m2": 8.11, "asymmetry": 0.56, "Vzz_axis": "along b", "isotope": "115In", "quadrupole_coupling_size_MHz": 151, "highest_NQR_line_MHz": 24.6}, "In2": {"Vzz_1e21_V_per_m2": 5.35, "asymmetry": 0.67, "Vzz_axis": "along a", "isotope": "115In", "quadrupole_coupling_size_MHz": 99.9, "highest_NQR_line_MHz": 16.0}, "Sn": {"Vzz_1e21_V_per_m2": -2.03, "asymmetry": 0.36}}}, "ground_state": {"method": "r²SCAN", "program": "dft", "energy_above_hull_meV_per_atom": 129, "magnetic_order": "none"}, "notes_on_the_results": {"notes": ["By Löwdin's projections, In1's p orbital along the axis of Vzz holds 0.54 electrons, and the two across it 0.70 each on average; In2's p orbital along the axis of Vzz holds 0.55 electrons, and the two across it 0.65 each on average. These counts move charge from anions to cations, so they compare only between sites with like neighbours, and to about 0.03 electron. In our tests an imbalance of under 0.2 electron followed the gradient poorly.", "At Ca and Sn, a coarser mesh of k-points may change the gradient by up to a quarter, or by 0.04 × 10²¹ V/m² where it is small."]}, "run_times": {"this_property": ["r²SCAN single point with electric field gradients (6 atoms, 2,304 k-points): 13 s on 16 vCPUs (AMD EPYC).", "r²SCAN single point with electric field gradients (6 atoms, 1,188 k-points): 52 s on 4 vCPUs (Intel Xeon).", "r²SCAN single point (6 atoms, 576 k-points): 24 s on 4 vCPUs (AMD EPYC).", "Together these used 8.5 vCPU-minutes."]}}